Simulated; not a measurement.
{"formula": "Ca3CuAu", "space_group": "C2/m", "property": "optical response and colour of a metal", "method": {"name": "r²SCAN", "program": "dft", "known_error": "In our tests on 21 metals, its reflectance near 633 nm missed the measured one by 4 percentage points in the median, but by 19 to 28 in copper, TiN and AuAl₂, and in an earlier test by 38 in VN."}, "notes": ["The spectrum is that of independent particles, without local fields or spin–orbit coupling. The free electrons' damping isn't calculated, but taken as 0.1 eV. The transitions between bands are smeared by 0.1 eV, and their lifetimes, which would smooth peaks and dips, are left out.", "A reflectance is a flat surface's at normal incidence, and the colour is that of its mirror reflection in daylight. They and ε are means over polarisations. The film is free-standing and has that mean ε, and the sunlight is AM1.5G. The sphere is far smaller than the wavelength, and a value for a range is a mean over photon energy.", "r²SCAN puts the filled d bands of Cu and Au too high, so any transitions from them begin too low, in a true metal by some tenths of an eV.", "The lowest plasmon is taken as the first energy at which ε₁ rises through zero with an ε₂ under 2, or under 5 if that zero is sharp. The strongest peak of energy loss can lie far higher. Over 8 eV ε₁ often grazes zero, so the plasmon can be many eV wide, and another zero could have counted. Its energy hasn't been tested against measurement."], "values": {"unscreened_plasma_energy_of_free_electrons_eV": 3.21, "least_unscreened_plasma_energy_over_polarisations_eV": 2.87, "polarisation_of_plasmon_and_onset": "in the direction in which the crystal conducts best", "lowest_plasmon_eV": 10.06, "interband_onset_eV": null, "reflectance_percent": {"450 nm": 59, "550 nm": 69, "633 nm": 73, "650 nm": 73}, "permittivity_at_633_nm": {"ε1": -10, "ε2": 7.4}, "interband_ε2": {"0.5 eV": 82, "0.75 eV": 49, "1 eV": 29, "1.25 eV": 22, "1.5 eV": 15, "2 eV": 6.8, "3 eV": 2.9, "5 eV": 4.1}, "plasmonic_quality_−ε1/ε2_at_633_nm": 1.4, "colour_CIELAB": {"L*": 87, "a*": -1, "b*": 9, "C*": 9}, "sunlight_absorbed_by_an_opaque_piece_percent": 30, "daylight_through_a_10_nm_film_percent": 52, "width_of_hyperbolic_range_eV": 0.0, "absorption_of_a_small_sphere_in_water_um2_per_um3": {"400 to 700 nm": 53, "700 to 1350 nm": 5.1}, "mean_interband_ε2_from_800_to_2500_nm": 35}, "structure": {"cell": {"a": 15.885, "b": 4.118, "c": 8.386, "beta": 90.14}, "sites": [["Ca", "4i", 0.0523, 0, 0.182], ["Ca", "4i", 0.2396, 0, 0.8183], ["Ca", "4i", 0.3948, 0, 0.4322], ["Cu", "4i", 0.217, 0, 0.4479], ["Au", "4i", 0.4006, 0, 0.0708]], "relaxed_in": "r²SCAN", "starting_structure": "a calculated one from the Alexandria database"}, "ground_state": {"method": "r²SCAN", "program": "dft", "energy_above_hull_meV_per_atom": 52, "magnetic_order": "none"}, "notes_on_the_results": {"notes": ["The free electrons' plasma energy is 3.21 eV (3.4 at 13° from a, 3.4 along b and 2.9 at 13° from c). The plasmon is given for light polarised in the direction in which the crystal conducts best. That polarisation's ε₁ first rises through zero at 3.82 eV, but with an ε₂ of 3.1 that is too damped to count as a plasmon. With such a loss a zero counts only if its width is under a fifth of its energy, and this one's width is 2.06 eV. The lowest zero that is sharp, or has little loss, is the plasmon at 10.06 eV.", "Up to 8 eV, the mean ε₂ of the transitions between bands has a local peak of 4.1 at 5.0 eV. For light polarised in the direction in which the crystal conducts best, the ε₂ of the transitions between bands is already over 1 at 0.3 eV, the lowest energy that is looked at, so no onset is given. A clear window, in which it stays under 1 just above the plasmon, is looked for only where the plasmon lies under 5 eV.", "At 633 nm, depending on the polarisation, the reflectance runs from 69 to 75%, a contrast of 6 points.", "Between 0.5 and 5 eV, a small sphere of it in water absorbs with its most prominent peak at 2.85 eV, where its cross-section for each volume is 103 μm² per μm³ and ε is −3.1 + 2.5i for the polarisation that absorbs most. The sphere's plasmon needs ε₁ near −3.5 and a small ε₂.", "From 5.03 eV to 6.22 eV, ε₁ is negative for one polarisation and positive for another, and that is the widest of several such stretches. But to count as hyperbolic it has to be larger in size than ε₂ in both, and no such range is 0.05 eV wide. Within that stretch it comes nearest at 5.40 eV, where ε is −0.32 + 3.8i at 23° from c and 0.32 + 3.8i at 23° from a."]}, "run_times": {"this_property": ["r²SCAN single point with independent-particle optics (10 atoms, 270 k-points, 175 bands, k·p interpolation between the k-points): 66 s on 16 vCPUs (Intel Xeon)."]}}